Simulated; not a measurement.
{"formula": "MoO3", "space_group": "Pnma", "property": "the band gap in the modified Becke–Johnson potential, a semilocal stand-in for a hybrid", "method": {"name": "the mBJ potential, starting from the crystal as relaxed in r²SCAN+rVV10", "program": "VASP 6.6.1", "run_in": "mBJ", "in_general": "Tran and Blaha's potential (2009) is made for gaps. It is self-consistent on the ground state's structure and magnetic order, without spin–orbit coupling. In our tests against measured gaps, it erred by 0.2 eV without bias for 29 common s–p semiconductors, where r²SCAN was 0.55 too low. mBJ averaged 0.7 too low for wide-gap insulators, 0.4 for empty d shells and 1.3 for copper(I). Open d shells can be far off. VASP gives the potential and its levels, and our own scripts find the band edges.", "caveats": ["The authors of mBJ fitted its two parameters to the measured band gaps of 23 solids, and this crystal may have been among them."]}, "structure": {"cell": {"a": 13.766, "b": 3.677, "c": 3.907}, "sites": [["Mo", "4c", 0.105, 0.25, 0.0779], ["O", "4c", 0.0889, 0.25, 0.5205], ["O", "4c", 0.2256, 0.25, 0.0345], ["O", "4c", 0.4338, 0.25, 0.4999]], "relaxed_in": "r²SCAN+rVV10", "starting_structure": "a measured one from the Crystallography Open Database"}, "values": {"band_gap_in_mBJ_in_eV": 2.62, "excess_of_the_least_direct_gap_over_the_band_gap_in_mBJ_in_eV": 0.9}, "notes_on_the_results": {"notes": ["Band gap in mBJ, by VASP, on the structure that r²SCAN+rVV10 gave: 2.62 eV, indirect, from the zone-boundary point k = (0, 0.5, 0.5) to Γ. The least direct gap is 3.52 eV, at Γ. Here k is in the reciprocal axes of the conventional cell.", "The potential's strength c, which follows from the cell's mean of |∇ρ|/ρ, is 1.45. Becke and Johnson's own potential has c = 1.", "Band gap in r²SCAN+rVV10 itself, by our DFT code in the ground state: 2.32 eV, indirect, from the zone-boundary point k = (0, 0.5, 0.5) to Γ."]}, "run_times": {"this_calculation": ["VASP, mBJ ground state and band-edge search (16 atoms, 50 k-points): 2.4 min on 16 vCPUs (Intel Xeon)."]}}